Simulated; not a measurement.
{"formula": "LiLa4NiO8", "space_group": "Cmmm", "property": "surface energy and band edges", "of": {"face": "(1 3 1)", "termination": "half a plane of O, with 2 La at 1.09 Å beneath it as cut"}, "method": {"name": "r²SCAN+U (U = 2.4 eV on Ni) on a slab, with HSE06 for the band edges that are marked so", "program": "dft", "known_error": "Magnets with a gap are untested, and on ten faces of other crystals ionisation energies were on average 0.8 eV too low in r²SCAN and 0.4 eV off in HSE06, and up to 1.7 and 1.1 too low. No slab in those tests had a U."}, "notes": ["The slab was started in the crystal's magnetic order, and no other was tried at the face.", "The band edges are the crystal's own, and leave out the face's states in the gap.", "The moments are sizes, for each element's outermost atoms, however deep those lie. Each is within a sphere whose radius is about 0.4 of its atom's shortest bond, so a change in that bond at the face changes the value by that alone.", "The cut leaves half of one plane on each side, and a face that ends in a whole plane can have very different values.", "The cut breaks 24.9 La–O (2.56 to 2.72 Å), 6.2 Li–O (1.92 to 2.31 Å) and 3.1 Ni–O (2.26 Å) bonds per nm², for the two new faces together.", "In the slab's middle, the orbitals that have a U started from the crystal's own filling. Near its faces they went on from a thinner slab's, which had started from that too. The free atoms were slightly shaken. The outer ions' other fillings weren't searched, and one may lie lower.", "The slab is bare and stoichiometric. A learned potential (PET-OMat) chose its cut and starting positions, from which r²SCAN+U relaxed it, with its middle held. A reconstruction may have been missed.", "The remaining notes are on the crystal's structure and ground state.", "In our tests on oxides, the gap in r²SCAN with a U missed measured ones by 0.5 eV on average, and was about as often too wide as too narrow.", "r²SCAN+U can choose the wrong magnetic order, or give one to a crystal that really has none."], "caution": "Some of these results are doubtful; see the notes after them.", "structure": {"cell": {"a": 5.312, "b": 12.866, "c": 5.315}, "sites": [["Li", "2a", 0, 0, 0], ["La", "4i", 0, 0.3628, 0], ["La", "4j", 0, 0.1364, 0.5], ["Ni", "2c", 0.5, 0, 0.5], ["O", "4i", 0, 0.1799, 0], ["O", "4j", 0, 0.3244, 0.5], ["O", "8o", 0.2543, 0, 0.2565]], "relaxed_in": "r²SCAN+U (U = 2.4 eV on Ni)", "starting_structure": "a calculated one from the Materials Project", "slab": {"atoms": 84, "thickness_A": 17.0, "surface_cell": {"a": 7.51, "b": 8.76, "gamma": 77.6}}}, "values": {"surface_energy_J_per_m2": 1.1, "ionisation_energy_eV": 5.71, "electron_affinity_eV": 3.57, "ionisation_energy_hse06_eV": 6.48, "electron_affinity_hse06_eV": 2.84, "gap_at_face_eV": 1.77, "filled_surface_states_above_valence_top_eV": 0.2, "empty_surface_states_below_conduction_bottom_eV": 0.17, "tensile_surface_stress_averaged_over_directions_N_per_m": 0.3, "outer_atoms_move_out_from_slab_middle_A": {"O": {"least": -0.48, "greatest": -0.06}}, "moment_within_spheres_of_topmost_atoms_μB": {"Ni": 0.93}, "their_moment_within_spheres_in_the_crystal_μB": {"Ni": 0.89}}, "ground_state": {"method": "r²SCAN+U", "program": "dft", "energy_above_hull_meV_per_atom": 0, "magnetic_order": "antiferromagnetic"}, "notes_on_the_results": {"notes": ["In HSE06 the crystal and the slab may have their open shells in different states, so its band edges are less sure.", "Another cut of this face gives 1.1 J/m²."]}, "run_times": {"this_property": ["The learned potential PET-OMat, first guess at the structure, which DFT may not use (28 atoms): 11 s on 4 vCPUs (AMD EPYC).", "The learned potential PET-OMat, screening and relaxations of candidate slabs, 4 runs: from 91 s (at most 96 atoms, 1 face) to 6.7 min (at most 200 atoms, 7 faces) on 16 vCPUs (AMD EPYC), summing to 13 min.", "r²SCAN+U relaxation in a fixed cell, 11 runs (spin-polarised): from 50 s (28 atoms, 36 k-points, 5 steps) to 5.8 min (140 atoms, 4 k-points, cell with vacuum, 7 steps) on 16 vCPUs (AMD EPYC), summing to 27 min.", "r²SCAN+U single point, 17 runs (spin-polarised): from 8 s (28 atoms, 36 k-points) to 18 min (140 atoms, 9 k-points, cell with vacuum) on 16 vCPUs (AMD EPYC), summing to 40 min.", "r²SCAN+U single point (140 atoms, 49 k-points, spin-polarised, cell with vacuum): 29 min on 32 vCPUs (AMD EPYC).", "r²SCAN+U single point with band energies, 4 runs (9 k-points, bands at 20 k-points, spin-polarised, cell with vacuum): from 3.9 min (84 atoms) to 13 min (140 atoms) on 16 vCPUs (AMD EPYC), summing to 26 min.", "r²SCAN+U single point with band energies (28 atoms, 18 k-points, bands at 1 k-point, spin-polarised): 22 s on 4 vCPUs (AMD EPYC).", "HSE06 single point with band energies (28 atoms, 18 k-points, bands at 4 k-points, spin-polarised): 55 s on 16 vCPUs (AMD EPYC).", "HSE06 single point, 3 runs (56 atoms, 4 k-points, spin-polarised, cell with vacuum): 75 min to 2.1 h each on 16 vCPUs (AMD EPYC), summing to 5.4 h.", "HSE06 single point (84 atoms, 4 k-points, spin-polarised, cell with vacuum): 4.4 h on 32 vCPUs (AMD EPYC).", "Together these used 272 vCPU-hours.", "These runs were for 5 cuts of its faces together."]}}